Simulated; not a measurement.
{"formula": "Rb2PbGeI6", "space_group": "Fm-3m", "property": "effective masses", "method": {"name": "r²SCAN+rVV10 without spin–orbit coupling or phonons, as the bare bands' conductivity masses, averaged over each edge's carriers at 300 K", "program": "The DFT code and BoltzTraP2 26.3.1"}, "notes": ["The distance to the next band is the least at one k-point, among the states within 0.1 eV of the edge.", "Spin–orbit coupling on its heavy atoms can change the masses markedly.", "The remaining notes are on the crystal's structure and ground state.", "The ground state's two gaps alone don't show whether spin–orbit coupling has inverted the bands.", "Without spin–orbit coupling, the gap in r²SCAN+rVV10 of a compound of Pb, Bi or Po can be far wider than the real one, as it is in PbTe and Bi₂Te₃.", "With spin–orbit coupling a gap in r²SCAN+rVV10 is usually too narrow, unless the bands are inverted, so it needn't be nearer the real one than the gap without."], "caution": "Some of these results are doubtful; see the notes after them.", "values": {"electron_mass_mₑ": 0.18, "electron_density_of_states_mass_mₑ": 0.71, "effective_density_of_conduction_states_at_300_K_per_cm3": 1.5e+19, "conduction_bottom_at": "Γ", "distance_to_the_next_conduction_band_eV": 0.0, "hole_mass_mₑ": 0.099, "hole_density_of_states_mass_mₑ": 0.09, "effective_density_of_valence_states_at_300_K_per_cm3": 6.8e+17, "valence_top_at": "Γ", "distance_to_the_next_valence_band_eV": 1.18}, "structure": {"cell": {"a": 12.101}, "sites": [["Rb", "8c", 0.25, 0.25, 0.25], ["Pb", "4a", 0, 0, 0], ["Ge", "4b", 0.5, 0.5, 0.5], ["I", "24e", 0.2581, 0, 0]], "relaxed_in": "r²SCAN+rVV10", "starting_structure": "a calculated one from the Alexandria database"}, "ground_state": {"method": "r²SCAN+rVV10", "program": "dft", "energy_above_hull_meV_per_atom": 71, "magnetic_order": "none"}, "notes_on_the_results": {"notes": ["Three bands meet at the conduction bottom, to within 5 meV.", "Spin–orbit coupling may invert these bands, which would make these masses false."], "on_the_method": {"known_error": "Spin–orbit coupling takes much of this crystal's gap, so these masses can be far off, which our tests don't cover."}}, "run_times": {"this_property": ["r²SCAN+rVV10 single point with band energies (10 atoms, 4×4×4 k-mesh, bands at 10 k-points): 20 s on 4 vCPUs (Intel Xeon).", "r²SCAN+rVV10 single point with band energies, 5 runs (10 atoms, 4×4×4 k-mesh): from 13 s (bands at 135 k-points) to 38 s (bands at 320 k-points) on 16 vCPUs (Intel Xeon), summing to 2.1 min.", "BoltzTraP2, band interpolation and Boltzmann transport (10 atoms, 4 bands, 421 irreducible k-points): 7 s on 4 vCPUs (AMD EPYC).", "Together these used 36 vCPU-minutes."]}}